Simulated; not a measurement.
{"material": "amorphous SiO₂/largely crystalline HfO₂ with an oxide layer of 50% Nb and 50% Zr, at 10.9×10¹⁴ cations/cm²", "family": "thinner and thicker dipole layers between amorphous silica and largely crystalline hafnia", "design": {"dopant": "Zr", "codopant": "Nb", "share": 50, "cations": 12}, "added_cations_1e14_per_cm2": {"Nb": 5.44, "Zr": 5.44}, "method": "Learned potentials made this structure. NEP89 quenched the two films, and PET-MAD relaxed them, and then, with every mass set to 25 u, melted the middle of the stack at 5000 K, held it at 3200 K for 4.5 ps, cooled it to 1400 K in 9 ps and then to 100 K, and relaxed it. r²SCAN at 500 eV (PAW, Γ point, dipole correction) then relaxed it for up to 12 steps, towards 0.12 eV/Å. Atoms tagged 0 stayed where the potentials put them, and those tagged 2 moved as one body. The undoped stacks' and crystalline oxides' values were calculated beforehand in the DFT code, with the same PAW files. A threshold shift is the vacuum step of a blank, which is the same stack with a layer of HfO₂, less this stack's. The blank's layer has as many cations as this one. What HSE06 adds to the blank is taken from a blank with eight. No cell was tested for whether bonds still join the silica to the hafnia.", "check_against_measurements": "At this dose the method failed its check. With La, Al and Y, mean shifts from the blank were 0.37 V off, where predicting no shift gives 0.29, though the three came out in the measured order. From the stack with no layer, which wasn't the check's zero, they were 0.20 V off. The measured values were interpolated or scaled from other doses, and the other elements and quantities are unchecked at this one. No measured shift was compared for Nb. No measured shift was compared for Zr.", "limits": "There is no silicon channel, gate metal or fixed charge, and the layer was put at the interface by hand. The potentials have no explicit long-range electrostatics. PET-MAD's energies favour large dipoles more than r²SCAN's do, so it probably exaggerates differences between layers. The slab's free faces can set its gap. The melt's height is fixed by an assumed volume for each oxide, which the added thickness mostly repeats.", "note": "This is one small glass. Its step scatters from glass to glass by 0.6 to 1.2 V, depending on the layer, so only the mean of many is a prediction. A state's shares are as the DFT code divides it among the atoms, and another division would give other shares.", "zero_of_the_shifts": "The blank only adds HfO₂ to HfO₂, which should shift nothing, yet its vacuum step lies 0.41 ± 0.05 V from that of the stack with no layer, for an unknown cause. So the zero of these shifts is unsure by about that much, and those from the blank were mostly more negative than the measured ones. This layer's mean shift is negative from the blank and positive from the stack with no layer, so the calculation doesn't show which way it moves a threshold.", "threshold_shift_of_all_cells_V": {"mean": -0.252, "standard_error": 0.07, "cells": 127, "mean_from_the_stack_with_no_layer": 0.148}, "r2SCAN": {"vacuum_step_hafnia_less_silica_eV": -1.857, "slab_gap_eV": 3.136, "highest_filled_state_shares": {"O": 0.96, "Si": 0.0, "Hf": 0.04, "Zr": 0.0, "Nb": 0.0}, "lowest_empty_state_shares": {"O": 0.32, "Si": 0.01, "Hf": 0.02, "Zr": 0.02, "Nb": 0.64}, "threshold_shift_V": -0.466, "largest_force_left_eV_per_angstrom": 0.053, "dopants": {"Nb": {"effective_coordination_number": 5.38, "oxygen_bond_angstrom": 1.969, "share_of_its_oxygens_on_Si": 0.28, "share_of_its_oxygens_on_Hf": 0.48}, "Zr": {"effective_coordination_number": 5.77, "oxygen_bond_angstrom": 2.101, "share_of_its_oxygens_on_Si": 0.21, "share_of_its_oxygens_on_Hf": 0.48}}, "Si_O_Si_bridges": 42, "oxygens_on_one_Si": 12, "O_O_bonds": 0}, "structure_from_the_learned_potentials": {"cell_angstrom": [10.5, 10.5, 31.0], "elements": "O O O O O Si Si O Si Si Si Si O O O O O O Si O O O Si O Si Si O Si Si O O O O O O Si O O O O Si O O O O Si Si Si O O O Si Si Si O O O O O O O Si O O O Si O O Si Si O O Hf Hf O Hf Hf O Hf O O O O O Hf O O O O Hf O O Hf Hf Hf Hf Hf O Hf O O Hf Hf O O O O O O O O Hf O O Hf O Hf O O O O O Hf O O Hf O O O O O Hf O O O O Hf O Hf O O O Hf O O Zr O Zr Nb O O O Nb Nb O O O O O Nb O O Zr O O Zr O O Nb O O O O O O O Nb O Zr Zr O O O", "tags": "111000101010110100111100010011000101110011101011010100111101110001110000212121122211121111122121111122212111222222222221211111122122211121121222111111111111111111111111111111111111111", "positions_angstrom": [[7.501, 0.747, 9.886], [1.05, 7.889, 9.68], [8.051, 7.342, 12.481], [3.056, 2.138, 5.433], [9.836, 2.84, 7.725], [6.588, 8.017, 8.682], [10.367, 9.502, 12.001], [6.633, 6.939, 7.478], [2.631, 8.236, 9.425], [5.746, 5.693, 6.99], [3.946, 3.403, 15.253], [9.728, 3.36, 6.171], [9.334, 9.532, 10.7], [9.707, 10.235, 13.309], [7.892, 8.933, 8.527], [1.035, 0.054, 11.553], [4.562, 0.267, 6.6], [6.863, 2.815, 7.665], [7.743, 6.525, 11.084], [2.092, 1.036, 14.43], [4.694, 0.462, 13.876], [6.638, 7.288, 10.138], [1.737, 2.535, 6.266], [1.404, 1.349, 7.342], [3.181, 6.99, 6.845], [0.243, 6.477, 9.99], [0.522, 5.616, 8.674], [4.098, 9.515, 7.466], [5.616, 10.212, 12.772], [5.167, 8.64, 12.69], [2.936, 9.624, 8.618], [5.341, 8.984, 8.356], [10.031, 4.957, 6.296], [7.927, 10.49, 16.121], [1.696, 6.51, 6.444], [0.598, 1.608, 11.335], [3.351, 8.468, 10.842], [2.802, 9.247, 13.471], [3.284, 7.019, 8.48], [5.412, 4.876, 8.351], [3.276, 10.453, 14.459], [0.673, 1.897, 9.763], [7.238, 5.068, 11.589], [1.871, 3.975, 7.035], [1.95, 2.182, 18.0], [6.883, 3.196, 6.071], [1.32, 6.673, 12.651], [1.331, 2.378, 13.988], [3.531, 8.483, 6.344], [7.348, 7.377, 16.292], [0.426, 2.668, 5.31], [3.601, 8.282, 12.42], [5.512, 3.273, 8.465], [0.095, 1.511, 8.298], [9.146, 6.554, 10.231], [4.165, 2.085, 16.123], [2.308, 3.55, 14.704], [0.494, 8.07, 12.426], [6.562, 4.777, 5.941], [3.414, 9.931, 15.989], [5.366, 0.42, 11.329], [8.568, 10.133, 9.37], [9.449, 0.382, 8.2], [4.343, 6.039, 6.265], [8.344, 2.953, 5.463], [6.401, 1.54, 10.766], [5.597, 2.68, 9.953], [6.221, 5.992, 14.071], [0.892, 5.282, 7.136], [4.426, 1.811, 6.223], [4.299, 2.592, 7.647], [5.72, 2.302, 5.375], [7.389, 1.866, 25.26], [0.271, 0.761, 21.654], [2.136, 0.722, 25.679], [0.358, 6.455, 21.82], [3.889, 1.873, 25.259], [4.037, 0.019, 20.09], [8.922, 8.762, 20.148], [2.134, 5.976, 25.687], [0.386, 3.126, 23.68], [9.136, 8.416, 25.628], [2.024, 7.62, 21.581], [0.68, 7.002, 16.69], [4.006, 1.218, 21.802], [5.641, 0.722, 25.682], [5.628, 10.452, 22.183], [4.244, 2.883, 18.944], [2.189, 10.425, 22.018], [7.33, 0.99, 21.589], [7.584, 4.414, 20.14], [0.384, 5.651, 23.872], [3.884, 7.126, 25.257], [5.594, 9.059, 19.501], [9.137, 9.784, 24.15], [7.616, 1.143, 17.789], [5.581, 4.041, 20.154], [4.382, 8.0, 20.72], [2.142, 3.508, 19.451], [5.331, 5.011, 21.911], [9.134, 5.974, 25.69], [0.386, 1.869, 25.26], [5.638, 9.787, 24.154], [5.688, 2.313, 21.267], [5.636, 5.978, 25.686], [9.244, 7.493, 21.57], [10.29, 2.395, 14.467], [2.094, 5.105, 22.059], [7.389, 0.401, 23.862], [5.636, 3.164, 25.634], [9.137, 3.161, 25.642], [2.136, 9.79, 24.15], [2.133, 8.417, 25.623], [0.386, 8.377, 23.67], [7.387, 7.123, 25.259], [0.386, 0.404, 23.864], [9.136, 4.533, 24.167], [7.396, 3.124, 23.681], [5.633, 8.418, 25.629], [3.745, 5.262, 19.883], [3.887, 8.378, 23.671], [9.152, 7.578, 18.244], [3.941, 6.149, 17.928], [2.752, 7.779, 18.645], [0.424, 9.772, 16.661], [2.506, 9.078, 20.267], [7.907, 1.898, 19.764], [7.391, 8.373, 23.672], [3.885, 5.65, 23.874], [0.295, 1.923, 20.036], [3.89, 0.404, 23.866], [5.636, 4.538, 24.164], [2.138, 3.164, 25.634], [0.019, 4.169, 19.268], [9.127, 10.127, 21.948], [7.291, 2.884, 16.952], [0.385, 7.125, 25.256], [2.672, 2.507, 21.077], [3.714, 6.284, 21.716], [9.135, 0.717, 25.68], [9.127, 2.108, 21.937], [7.388, 5.65, 23.873], [2.134, 4.537, 24.163], [3.888, 3.126, 23.677], [3.762, 4.723, 16.208], [0.403, 0.707, 18.276], [7.152, 7.583, 19.624], [3.879, 1.187, 17.872], [9.15, 3.455, 20.491], [0.908, 5.808, 11.337], [5.734, 0.228, 18.124], [7.81, 2.592, 14.409], [8.51, 1.249, 13.25], [10.434, 5.894, 18.127], [9.533, 1.845, 11.766], [7.169, 10.373, 13.159], [2.95, 6.831, 12.717], [0.419, 6.573, 19.768], [9.648, 1.954, 17.29], [7.927, 6.77, 14.299], [0.456, 9.744, 20.149], [0.269, 4.53, 16.388], [9.041, 8.964, 16.504], [8.547, 5.014, 14.426], [8.616, 5.222, 17.546], [2.115, 8.66, 16.91], [5.326, 7.702, 17.966], [3.057, 6.985, 16.135], [7.196, 6.575, 17.995], [9.043, 10.177, 18.464], [2.011, 5.214, 17.967], [2.311, 10.221, 18.352], [9.619, 4.686, 21.877], [9.302, 7.977, 14.814], [7.227, 9.907, 20.318], [1.045, 5.963, 14.09], [1.807, 5.45, 15.778], [5.838, 5.237, 18.286], [6.735, 4.132, 13.334], [8.974, 3.415, 16.033], [1.455, 2.536, 12.359], [4.942, 3.544, 14.018], [7.046, 2.279, 12.075]]}, "structure_after_r2SCAN": {"cell_angstrom": [10.5, 10.5, 31.0], "elements": "O O O O O Si Si O Si Si Si Si O O O O O O Si O O O Si O Si Si O Si Si O O O O O O Si O O O O Si O O O O Si Si Si O O O Si Si Si O O O O O O O Si O O O Si O O Si Si O O Hf Hf O Hf Hf O Hf O O O O O Hf O O O O Hf O O Hf Hf Hf Hf Hf O Hf O O Hf Hf O O O O O O O O Hf O O Hf O Hf O O O O O Hf O O Hf O O O O O Hf O O O O Hf O Hf O O O Hf O O Zr O Zr Nb O O O Nb Nb O O O O O Nb O O Zr O O Zr O O Nb O O O O O O O Nb O Zr Zr O O O", "tags": "111000101010110100111100010011000101110011101011010100111101110001110000212121122211121111122121111122212111222222222221211111122122211121121222111111111111111111111111111111111111111", "positions_angstrom": [[7.46, 0.748, 9.842], [1.027, 7.919, 9.633], [8.009, 7.355, 12.398], [3.056, 2.138, 5.433], [9.836, 2.84, 7.725], [6.588, 8.017, 8.682], [10.334, 9.555, 11.989], [6.633, 6.939, 7.478], [2.617, 8.237, 9.408], [5.746, 5.693, 6.99], [3.858, 3.471, 15.136], [9.728, 3.36, 6.171], [9.31, 9.568, 10.692], [9.686, 10.27, 13.313], [7.892, 8.933, 8.527], [1.008, 0.099, 11.545], [4.562, 0.267, 6.6], [6.863, 2.815, 7.665], [7.723, 6.522, 11.018], [2.043, 1.101, 14.313], [4.675, 0.494, 13.828], [6.589, 7.292, 10.127], [1.737, 2.535, 6.266], [1.404, 1.349, 7.342], [3.181, 6.99, 6.845], [0.216, 6.515, 9.947], [0.522, 5.616, 8.674], [4.098, 9.515, 7.466], [5.581, 10.218, 12.726], [5.125, 8.648, 12.687], [2.936, 9.624, 8.618], [5.341, 8.984, 8.356], [10.031, 4.957, 6.296], [7.814, 10.587, 15.911], [1.696, 6.51, 6.444], [0.548, 1.642, 11.307], [3.316, 8.447, 10.836], [2.764, 9.289, 13.439], [3.284, 7.019, 8.48], [5.412, 4.876, 8.351], [3.235, 10.529, 14.382], [0.662, 1.93, 9.747], [7.243, 5.05, 11.486], [1.871, 3.975, 7.035], [1.789, 2.233, 17.855], [6.883, 3.196, 6.071], [1.263, 6.718, 12.604], [1.247, 2.433, 13.91], [3.531, 8.483, 6.344], [7.178, 7.46, 16.147], [0.426, 2.668, 5.31], [3.559, 8.292, 12.416], [5.512, 3.273, 8.465], [0.095, 1.511, 8.298], [9.117, 6.593, 10.159], [4.051, 2.162, 16.02], [2.209, 3.615, 14.618], [0.465, 8.124, 12.394], [6.562, 4.777, 5.941], [3.321, 10.036, 15.927], [5.32, 0.408, 11.28], [8.55, 10.146, 9.356], [9.449, 0.382, 8.2], [4.343, 6.039, 6.265], [8.344, 2.953, 5.463], [6.363, 1.525, 10.729], [5.566, 2.692, 9.955], [6.095, 6.011, 13.891], [0.892, 5.282, 7.136], [4.426, 1.811, 6.223], [4.299, 2.592, 7.647], [5.72, 2.302, 5.375], [7.227, 1.912, 25.06], [0.121, 0.829, 21.47], [1.974, 0.769, 25.48], [0.204, 6.514, 21.644], [3.726, 1.919, 25.06], [3.875, 0.085, 19.902], [8.769, 8.845, 19.986], [1.971, 6.022, 25.488], [0.223, 3.172, 23.481], [8.974, 8.462, 25.429], [1.87, 7.668, 21.409], [0.556, 7.063, 16.554], [3.835, 1.28, 21.624], [5.478, 0.768, 25.483], [5.456, 10.501, 21.982], [4.071, 2.935, 18.814], [2.033, 10.454, 21.836], [7.159, 1.069, 21.414], [7.436, 4.486, 19.94], [0.221, 5.698, 23.673], [3.721, 7.172, 25.058], [5.448, 9.133, 19.354], [8.974, 9.83, 23.951], [7.443, 1.201, 17.613], [5.441, 4.104, 19.98], [4.223, 8.062, 20.548], [1.998, 3.575, 19.281], [5.189, 5.07, 21.732], [8.971, 6.02, 25.49], [0.223, 1.915, 25.061], [5.475, 9.833, 23.955], [5.508, 2.376, 21.101], [5.473, 6.024, 25.487], [9.101, 7.552, 21.378], [10.21, 2.433, 14.39], [1.942, 5.146, 21.858], [7.226, 0.447, 23.662], [5.473, 3.211, 25.435], [8.975, 3.207, 25.443], [1.973, 9.836, 23.951], [1.97, 8.464, 25.424], [0.223, 8.424, 23.471], [7.224, 7.169, 25.06], [0.223, 0.45, 23.665], [8.973, 4.579, 23.968], [7.233, 3.17, 23.482], [5.47, 8.465, 25.43], [3.613, 5.331, 19.715], [3.724, 8.424, 23.471], [9.017, 7.63, 18.09], [3.815, 6.226, 17.778], [2.6, 7.837, 18.475], [0.284, 9.825, 16.49], [2.347, 9.13, 20.097], [7.716, 1.966, 19.593], [7.228, 8.419, 23.473], [3.723, 5.697, 23.674], [0.057, 1.952, 19.841], [3.727, 0.45, 23.667], [5.474, 4.585, 23.965], [1.976, 3.21, 25.435], [-0.132, 4.207, 19.08], [8.976, 10.193, 21.763], [7.136, 2.955, 16.826], [0.222, 7.171, 25.057], [2.419, 2.497, 20.906], [3.558, 6.344, 21.541], [8.972, 0.764, 25.481], [8.96, 2.173, 21.76], [7.226, 5.696, 23.674], [1.971, 4.583, 23.964], [3.726, 3.172, 23.478], [3.681, 4.802, 16.073], [0.241, 0.752, 18.113], [7.009, 7.659, 19.464], [3.709, 1.22, 17.737], [8.996, 3.505, 20.304], [0.869, 5.853, 11.296], [5.584, 0.285, 17.968], [7.717, 2.647, 14.332], [8.459, 1.263, 13.236], [10.293, 5.962, 17.957], [9.476, 1.829, 11.732], [7.142, 10.363, 13.086], [2.89, 6.856, 12.738], [0.301, 6.596, 19.602], [9.49, 2.003, 17.141], [7.782, 6.804, 14.204], [0.297, 9.804, 19.969], [0.143, 4.587, 16.264], [8.903, 9.038, 16.334], [8.422, 5.059, 14.315], [8.472, 5.295, 17.382], [1.981, 8.722, 16.745], [5.189, 7.777, 17.819], [2.928, 7.045, 15.984], [7.053, 6.65, 17.848], [8.865, 10.222, 18.276], [1.897, 5.263, 17.806], [2.137, 10.269, 18.204], [9.46, 4.742, 21.682], [9.183, 7.99, 14.698], [7.076, 9.983, 20.15], [0.913, 5.99, 14.007], [1.71, 5.48, 15.658], [5.702, 5.306, 18.123], [6.656, 4.149, 13.214], [8.844, 3.49, 15.934], [1.379, 2.624, 12.293], [4.838, 3.578, 13.891], [7.016, 2.257, 12.034]]}, "run_times": ["melt and quench of 2 cells with the learned potential PET-MAD, 64 runs (183 atoms): 2,606 to 5,944 s each on 4 vCPUs (AMD EPYC, Intel Xeon).", "r²SCAN relaxation, 127 runs (183 atoms): 111 to 763 s each on 16 vCPUs (AMD EPYC, Intel Xeon).", "HSE06 single point, 4 runs (183 atoms): 611 to 882 s each on 16 vCPUs (AMD EPYC, Intel Xeon)."]}